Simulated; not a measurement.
{"formula": "Na3PS4", "space_group": "P-42_1c", "property": "the optical frequencies, with the atoms that move in each", "method": {"name": "lattice dynamics at Γ, starting from the crystal as relaxed in r²SCAN+rVV10", "program": "our DFT code", "run_in": "r²SCAN+rVV10", "as_run": ["Our DFT code calculated the vibrations at Γ from displacements in r²SCAN+rVV10, for the relaxed crystal."], "in_general": "The harmonic frequencies at the zone centre of the primitive cell are calculated in the ground state's own method and magnetic order, for a metal or an insulator. They leave out the longitudinal shift, anharmonicity and the rest of the zone, so they can't show that a crystal is stable. Against 15 or more crystals' measurements, r²SCAN's and HSE06's highest frequency was typically 2 or 3% off, more if soft. Our DFT code gives the force constants, or VASP the forces on displaced atoms, from which our own scripts take them. The scripts impose the crystal's symmetry and the acoustic sum rule, and find the modes."}, "notes": ["Our DFT code calculated the vibrations at Γ from displacements in r²SCAN+rVV10, for the relaxed crystal."], "values": {"lowest_optical_vibration_at_Γ_in_cm⁻¹": 32, "highest_vibration_at_Γ_without_the_longitudinal_shift_in_cm⁻¹": 561}, "structure": {"cell": {"a": 6.87, "c": 7.051}, "sites": [["Na", "2a", 0, 0, 0], ["Na", "4d", 0, 0.5, 0.0795], ["P", "2b", 0, 0, 0.5], ["S", "8e", 0.1527, 0.1926, 0.3334]], "relaxed_in": "r²SCAN+rVV10", "starting_structure": "a measured one from the Crystallography Open Database"}, "notes_on_the_results": {"notes": ["Optical vibrations at Γ in cm⁻¹, each with the element that has the largest share of its kinetic energy: 32 (×2, 66% Na), 80 (85% Na), 84 (×2, 71% Na), 103 (84% Na), 103 (×2, 54% S), 103 (56% S), 120 (×2, 59% S), 126 (55% S), 138 (×2, 64% S), 152 (87% S), 161 (89% Na), 161 (×2, 88% Na), 168 (×2, 74% Na), 179 (81% Na), 184 (54% Na), 185 (79% Na), 206 (×2, 73% Na), 211 (×2, 75% Na), 214 (98% S), 215 (98% S), 230 (98% S), 231 (99% S), 272 (88% S), 273 (82% S), 286 (×2, 86% S), 286 (×2, 80% S), 411 (100% S), 412 (100% S), 527 (62% P), 527 (×2, 62% P), 560 (65% P), 561 (×2, 65% P). In a polar crystal these are the transverse frequencies.", "Each element's frequency in cm⁻¹, if one of its atoms moved in every primitive cell, all in step, with the other atoms held, as a root mean square over sites and directions: Na 153, P 449 and S 269. The root mean square of all the frequencies at Γ, with the three acoustic ones as zero, is 265 cm⁻¹."]}, "run_times": {"this_calculation": ["Our DFT code, r²SCAN+rVV10 finite-difference Γ-point phonons with their ground state (16 atoms, 48 k-points): 70 s on 16 vCPUs (Intel Xeon)."]}}